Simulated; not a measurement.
{"formula": "NaIn2CrF6", "space_group": "Fm-3m", "property": "band gap", "method": {"name": "HSE06, without phonons or spin–orbit coupling", "program": "dft", "known_error": "In our tests on 44 magnetic insulators of 3d metals, HSE06 missed the measured gap, mostly an edge of absorption, by 0.7 eV on average, and was usually too wide."}, "notes": ["Excitations within a partly filled d shell can absorb light far below this gap.", "HSE06 with spin–orbit coupling isn't set up here for magnets.", "Spin–orbit coupling, which is left out, may change this gap.", "The remaining notes are on the crystal's structure and ground state.", "r²SCAN+U can choose the wrong magnetic order, or give one to a crystal that really has none."], "caution": "The crystal's structure or ground state is in some doubt; see the notes after the results.", "values": {"band_gap_eV": 3.66, "gap_type": "direct", "valence_top_at": "X", "conduction_bottom_at": "X", "least_direct_gap_eV": 3.66, "band_gap_with_spin_orbit_eV": null, "sizes_of_the_largest_moments_within_atomic_spheres_μB": {"Cr": 2.44}}, "structure": {"cell": {"a": 8.411}, "sites": [["Na", "4a", 0, 0, 0], ["In", "8c", 0.25, 0.25, 0.25], ["Cr", "4b", 0.5, 0.5, 0.5], ["F", "24e", 0.2716, 0, 0]], "relaxed_in": "r²SCAN+U (U = 1 eV on Cr)", "starting_structure": "a calculated one from the Alexandria database"}, "ground_state": {"method": "r²SCAN+U", "program": "dft", "energy_above_hull_meV_per_atom": 35, "band_gap_eV": 2.81, "magnetic_order": "ferromagnetic", "kind_of_order_is_decided_in_this_method": false}, "notes_on_the_results": {"notes": ["Both edges belong to the majority spin.", "The remaining notes are on the crystal's structure and ground state.", "The magnetic order is undecided, since the lowest states are too close to rank with confidence.", "The gap depends on the order: in r²SCAN+U and on the same k-points, another state, with opposed spins and no net moment, has a gap that is 0.19 eV wider."]}, "run_times": {"this_property": ["HSE06 single point (10 atoms, 4×4×4 k-mesh, spin-polarised): 13 s on 16 vCPUs (Intel Xeon)."]}}